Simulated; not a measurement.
{"formula": "Li16Ta2ON8", "space_group": "R-3", "property": "effective masses", "method": {"name": "r²SCAN without spin–orbit coupling or phonons, as the bare bands' conductivity masses, averaged over each edge's carriers at 300 K", "program": "The DFT code and BoltzTraP2 26.3.1", "known_error": "We have no test on bands as narrow as its holes', whose masses depend strongly on the functional, and whose real carriers often hop as small polarons, while in our tests the electrons' masses of 12 semiconductors were 8% off HSE06's."}, "notes": ["A carrier's mass is the harmonic mean over directions.", "The distance to the next band is the least at one k-point, among the states within 0.1 eV of the edge.", "Coordinates of k are in the reciprocal axes of the conventional cell.", "The remaining notes are on the crystal's structure and ground state.", "The gap in r²SCAN is typically 20 to 30% too narrow, by our tests."], "values": {"electron_mass_mₑ": 0.84, "electron_masses_by_direction_mₑ": {"in the ab plane": 0.79, "along c": 0.97}, "electron_density_of_states_mass_mₑ": 1.8, "effective_density_of_conduction_states_at_300_K_per_cm3": 6e+19, "conduction_bottom_at": "zone-boundary point k = (0, 0.5, 1)", "distance_to_the_next_conduction_band_eV": 0.54, "hole_mass_mₑ": 4.8, "hole_masses_by_direction_mₑ": {"in the ab plane": 5.6, "along c": 3.6}, "hole_density_of_states_mass_mₑ": 12, "effective_density_of_valence_states_at_300_K_per_cm3": 1e+21, "valence_top_at": "near k = (0.51, −0.25, 1.35)", "distance_to_the_next_valence_band_eV": 0.0}, "structure": {"cell": {"a": 5.939, "c": 25.298}, "sites": [["Li", "6c", 0, 0, 0.0775], ["Li", "6c", 0, 0, 0.4174], ["Li", "18f", 0.0076, 0.3676, 0.3097], ["Li", "18f", 0.0239, 0.3898, 0.8085], ["Ta", "6c", 0, 0, 0.2494], ["O", "3a", 0, 0, 0], ["N", "6c", 0, 0, 0.3265], ["N", "18f", 0.0011, 0.3119, 0.2246]], "relaxed_in": "r²SCAN", "starting_structure": "a calculated one from the Materials Project"}, "ground_state": {"method": "r²SCAN", "program": "dft", "energy_above_hull_meV_per_atom": 0, "magnetic_order": "none"}, "run_times": {"this_property": ["r²SCAN single point with band energies, 5 runs (27 atoms, 49 k-points): from 5 s (bands at 35 k-points) to 25 s (bands at 265 k-points) on 16 vCPUs (AMD EPYC), summing to 86 s.", "r²SCAN single point with band energies (27 atoms, 49 k-points, bands at 1 k-point): 7 s on 4 vCPUs (AMD EPYC).", "BoltzTraP2, band interpolation and Boltzmann transport (27 atoms, 8 bands, 525 irreducible k-points): 8 s on 4 vCPUs (AMD EPYC).", "Together these used 24 vCPU-minutes."]}}